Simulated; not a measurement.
{"formula": "HfFeIr", "space_group": "Imma", "property": "magnetocrystalline anisotropy and orbital moments", "method": {"name": "r²SCAN with spin–orbit coupling, in the projected form, by second variation, summed by tetrahedra, without the spins' canting", "program": "dft", "known_error": "On 20 ferromagnetic metals in our tests, given their measured structures and orders, it had the measured easy direction for 16 and the anisotropy constant within a factor of two for 10, but another order can reverse its sign. r²SCAN has no unique form for spins that can tilt. On 60 random magnets with small cells, in the DFT code but with smearing, older PAW data and coarser k-meshes, the spin–orbit part in its multicollinear form, which we trust less, differed from the projected form's by a median of 21%, and had the other sign for 6."}, "notes": ["The anisotropy is for 0 K, and includes the dipolar energy. We haven't tested the orbital moments against measurements.", "The remaining notes are on the crystal's structure and ground state.", "r²SCAN puts the magnetic metals Cr, Fe and Co too low in energy beside many of their compounds, so one that has been made can seem unstable, most of all where that element is among its competing phases.", "r²SCAN can give a metal moments that are too large, or that the real one lacks, and can choose the wrong order."], "caution": "Some of these results are doubtful; see the notes after them.", "values": {"anisotropy_constant_MJ_per_m3": 0.3, "anisotropy_energy_meV_per_magnetic_atom": 0.088, "easy_axis": "a", "hard_axis": "b", "direction_is_clear_of_the_k_point_error": false, "spin_magnetisation_T": 0.65, "orbital_moments_μB": {"spins along a": {"Hf": -0.05, "Fe": 0.129, "Ir": 0.044}, "spins along c": {"Hf": -0.04, "Fe": 0.101, "Ir": 0.051}}}, "structure": {"cell": {"a": 4.881, "b": 5.397, "c": 7.119}, "sites": [["Hf", "4e", 0, 0.25, 0.6199], ["Fe", "4c", 0.25, 0.25, 0.25], ["Ir", "4a", 0, 0, 0]], "relaxed_in": "r²SCAN", "starting_structure": "a calculated one from the Alexandria database"}, "ground_state": {"method": "r²SCAN", "program": "dft", "energy_above_hull_meV_per_atom": 51, "magnetic_order": "ferromagnetic"}, "notes_on_the_results": {"notes": ["Spin–orbit coupling is added to the collinear state by second variation. In r²SCAN the spin moments within atomic spheres are Hf −0.20, Fe 2.75, Ir 0.27 μB.", "The easiest direction comes out as a. Spins along c cost 0.088 meV per magnetic atom more, and along b, the hardest, 0.379. The barrier between the first two is K = 0.299 MJ/m³, to within about 0.186 from the k-points and how they are summed. K is too near its error, so which direction is easier isn't settled.", "In meV per magnetic atom, the energy along c less that along a is made of −0.040 from spin–orbit coupling in second variation with smearing, +0.061 from removing the smearing and +0.067 from the dipolar fields between the atoms (without a sample's shape). Half the change in each element's spin–orbit energy is Hf +0.023, Fe −0.196, Ir +0.051. That splits what two elements cause together equally between them, and would add up to the first part if second order were exact. Here the shares add up to −0.121, which is far from it, so they are at best a rough guide to which element causes the anisotropy.", "Orbital moments are means over a site's atoms, projected on orthogonalised (Löwdin) atomic orbitals, in second variation, and positive where parallel to the atom's spin.", "The anisotropy field 2|K|/M would be 1.16 T and the hardness 0.94, but no field, magnetic hardness or energy product is given as a value, since K's sign isn't settled.", "The elements' parts add up to far more than the first part, as second order isn't enough, so second variation may be far off a self-consistent result.", "The dipolar part is summed over the spin density of the run without spin–orbit coupling. It leaves out each atom's field on itself, taking an atom to be all the points that lie nearest to it. With touching spheres as the atoms, it would be +0.065 meV per magnetic atom, in place of +0.067.", "In its projected form, r²SCAN sees the spin density only along the direction that is being tested, so a tilt of the spins away from that direction has no exchange field. Symmetry lets the spins cant when they lie along some of these directions. The projected form leaves out the energy of that canting, which can exceed the whole anisotropy, and reverse its sign.", "By the DFT code's own check, second variation's spin–orbit part may be off even in sign, through terms of higher order in the coupling or too coarse a k-mesh.", "The finest k-mesh has 11,664 points. The directions' energies are summed on it by tetrahedra, which have no smearing but converge more slowly with the k-mesh. The density, the spin and orbital moments and the elements' shares have a Gaussian smearing of 0.1 eV. The PAW data and the cutoff, of 627 eV, are the defaults of the DFT code."]}, "run_times": {"this_property": ["r²SCAN single point (6 atoms, 432 k-points, spin-polarised): 26 s on 4 vCPUs (Intel Xeon).", "NumPy and SciPy, dipolar sum over the spin density: 3 s on 4 vCPUs (Intel Xeon).", "r²SCAN single point with force-theorem magnetic anisotropy, continued from the converged state, 2 runs (6 atoms, 432 k-points, spin-polarised): 4.0 min (3,456-point k-mesh for the non-self-consistent bands) and 11 min (11,664-point k-mesh for the non-self-consistent bands) on 4 vCPUs (Intel Xeon).", "Together these used 63 vCPU-minutes."]}}